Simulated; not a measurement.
{"formula": "IrAs2", "space_group": "P2_1/c", "property": "relaxed structure and ground state", "method": {"name": "OFR2", "program": "VASP 6.6.1", "in_general": "The crystal is relaxed with density functional theory in VASP, a plane-wave PAW code, using OFR2, a meta-GGA functional that takes the density's Laplacian in place of the orbitals' kinetic energy, with spin. DFT starts from a learned potential's guess (PET-MAD or PET-OMat) where that lies near the starting structure, and from the starting structure too where the guess goes far. A few collinear magnetic orders are tried wherever a moment survives, and the relaxation keeps the starting symmetry unless such an order lowers it. All this is at 0 K, for perfectly ordered crystals, without zero-point energy, spin–orbit coupling, a Hubbard U or long-range dispersion forces. VASP gives the energies, forces and stresses, and our own optimiser moves the atoms and the cell, with the stress corrected for the finite cutoff. In our tests 14 of 17 magnets with up to four atoms gave a result, for 4 to 38 core-hours each, and most larger ones hadn't after three hours on 16 CPUs. Its stress missed its energy's slope by enough to move the volumes of elemental H, Mn and Fe by 4 to 5%, and its forces on Zr were noisy by up to 0.08 eV/Å. Two elements that it doesn't take here converged in it to energies that seem too low by over 0.1 eV per atom, and a compound could do the same.", "caveats": ["In our tests this functional took one or more elements, which it isn't run on, to energies that seem too low by over 0.1 eV per atom. A compound could do the same."]}, "values": {"volume_Å3_per_atom": 17.47, "density_g_per_cm3": 10.83, "formation_energy_eV_per_atom": -0.536, "band_gap_eV": 0.81, "least_direct_gap_eV": 1.08, "magnetic_order": "none"}, "structure": {"cell": {"a": 6.07, "b": 6.079, "c": 6.172, "beta": 112.97}, "sites": [["Ir", "4e", 0.2278, 0.0001, 0.2085], ["As", "4e", 0.1617, 0.1296, 0.816], ["As", "4e", 0.3458, 0.6265, 0.126]], "relaxed_in": "OFR2", "starting_structure": "a measured one from the Crystallography Open Database", "before_relaxation": {"space_group": "P2_1/c", "cell": {"a": 6.055, "b": 6.072, "c": 6.159, "beta": 113.2}, "sites": [["Ir", "4e", 0.218, 0, 0.207], ["As", "4e", 0.162, 0.134, 0.818], ["As", "4e", 0.349, 0.625, 0.13]]}}, "measured": ["Measured at an unlisted temperature: a = 6.055 Å, b = 6.072 Å, c = 6.159 Å and β = 113.20° (Acta Chemica Scandinavica, 1971; COD 9009907). The relaxed volume is 0.8% larger. In the measured cell, the relaxed fractional coordinates put every atom within 0.06 Å of its measured place. One Ir atom's nearest Ir in the measured crystal lies at 2.86 Å, and in the relaxed one those two lie 2.95 Å apart. Either the calculation or the measurement may be at fault, since published coordinates are often much less sure than the cell."], "notes_on_the_results": {"notes": ["Relaxed IrAs₂: space group P2_1/c, 12 atoms in the primitive cell, 17.47 Å³ per atom, 10.83 g/cm³", "Neighbours: Ir has 6 As at 2.42 to 2.51 Å and 1 Ir at 2.95 Å [IrAs₆ octahedron, angles 81 to 105°]. As1 has 3 Ir (1 at 2.42, 1 at 2.43 and 1 at 2.44 Å) and 1 As at 2.46 Å. As2 has 1 As at 2.46 Å and 3 Ir (1 at 2.49, 1 at 2.50 and 1 at 2.51 Å).", "Formation energy: −0.536 eV per atom, from fcc Ir (space group Fm-3m) and grey As (space group R-3m).", "Magnetism: no moments survive from a start with parallel spins.", "Band gap (OFR2): 0.81 eV, indirect, from the zone-boundary point k = (0.5, 0, 0) to Γ. The least direct gap is 1.08 eV, at a point near k = (0.42, 0.48, −0.54). Here k is in the reciprocal axes of the conventional cell."]}, "run_times": {"this_calculation": ["VASP, OFR2 single point (12 atoms, 3×3×3 k-mesh, spin-polarised, light settings): 3.6 min on 4 vCPUs (AMD EPYC).", "VASP, OFR2 single point, 2 runs (12 atoms): 1.8 min (96 k-points) and 2.3 min (128 k-points) on 16 vCPUs (Intel Xeon).", "The learned potential PET-OMat, finite-difference Hessian to precondition DFT's relaxation (12 atoms): 13 s on 4 vCPUs (AMD EPYC).", "VASP, OFR2 relaxation (12 atoms, 48 k-points, 4 steps): 3.2 min on 16 vCPUs (Intel Xeon).", "VASP, OFR2 single point with band energies (12 atoms, 96 k-points, bands at 350 k-points): 8.8 min on 16 vCPUs (Intel Xeon).", "Together these used 4.5 vCPU-hours."]}}